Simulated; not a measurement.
{"formula": "Ru2Zn2P", "space_group": "P4/mbm", "property": "Bader charges", "method": {"name": "r²SCAN, with Bader's analysis of the density", "program": "our DFT code", "known_error": "In our tests on over 100 crystals, our DFT code's and VASP's mean charges of an element differed by 0.01 e in the median, and by about 0.3 e at most, in perchlorates, where our DFT code's match a calculation with all the electrons."}, "notes": ["A Bader charge is not an oxidation state: in a salt it's usually smaller, and in an alloy it also counts how the atoms share the space.", "Our own script averages the atoms' charges, and gives any maximum of the density on a bond between two like atoms of a non-metal or metalloid to those atoms.", "Electrons between the atoms, as in an electride, count as an atom's unless the density has a maximum there."], "values": {"mean_charges_e": {"Ru": -0.34, "Zn": 0.42, "P": -0.16}, "mean_basin_volumes_Å3": {"Ru": 16.2, "Zn": 12.4, "P": 14.8}}, "structure": {"cell": {"a": 5.951, "c": 4.067}, "sites": [["Ru", "4g", 0.1585, 0.6585, 0], ["Zn", "4h", 0.3498, 0.8498, 0.5], ["P", "2a", 0, 0, 0]], "relaxed_in": "r²SCAN", "starting_structure": "a calculated one from the Alexandria database"}, "ground_state": {"method": "r²SCAN", "program": "our DFT code", "energy_above_hull_meV_per_atom": 63, "magnetic_order": "none"}, "run_times": {"this_property": ["Our DFT code, r²SCAN single point with Bader charges (10 atoms, 588 k-points): 31 s on 4 vCPUs (AMD EPYC)."]}}